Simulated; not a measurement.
{"formula": "Li2GaBS4", "space_group": "I-4", "property": "Bader charges", "method": {"name": "r²SCAN, with Bader's analysis of the density", "program": "our DFT code", "known_error": "In our tests on over 100 crystals, our DFT code's and VASP's mean charges of an element differed by 0.01 e in the median, and by about 0.3 e at most, in perchlorates, where our DFT code's match a calculation with all the electrons."}, "notes": ["A Bader charge is not an oxidation state: in a salt it's usually smaller, and in an alloy it also counts how the atoms share the space.", "Our own script averages the atoms' charges, and gives any maximum of the density on a bond between two like atoms of a non-metal or metalloid to those atoms.", "The remaining notes are on the crystal's structure and ground state.", "The gap in r²SCAN is typically 20 to 30% too narrow, by our tests."], "structure": {"cell": {"a": 5.475, "c": 9.297}, "sites": [["Li", "2a", 0, 0, 0], ["Li", "2c", 0, 0.5, 0.25], ["Ga", "2b", 0, 0, 0.5], ["B", "2d", 0, 0.5, 0.75], ["S", "8g", 0.2021, 0.283, 0.6356]], "relaxed_in": "r²SCAN", "starting_structure": "a calculated one from the Alexandria database"}, "values": {"mean_charges_e": {"Li": 0.89, "Ga": 1.3, "B": 1.65, "S": -1.18}, "mean_basin_volumes_Å3": {"Li": 3.7, "Ga": 12.5, "B": 3.8, "S": 28.9}}, "ground_state": {"method": "r²SCAN", "program": "our DFT code", "energy_above_hull_meV_per_atom": 16, "magnetic_order": "none"}, "run_times": {"this_property": ["Our DFT code, r²SCAN single point with Bader charges (8 atoms, 256 k-points): 19 s on 4 vCPUs (Intel Xeon)."]}}